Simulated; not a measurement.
{"title": "Br• breaking the Ge–Ge back bond of (*Ge)(*GeH)GeBr₂, on Ge(110), with one H on each top Ge atom (after 1 HBr)", "sort": "a radical's attack on a back bond", "process": "chemical etching, by neutral molecules or atoms in a vacuum, with no ions, light or solvent", "equation": "(*Ge)(*GeH)GeBr₂ + Br(g) → (*GeH)GeBr₃ + *Ge•", "notation": "A star marks an atom that is bound to the rest of the solid, a dot a dangling bond, and (g) one molecule or atom in the gas.", "surface": "Ge(110), with one H on each top Ge atom. On the reacting Ge atom, Br took the place of H. The surface had already been through (*Ge)(*GeH)₂GeBr + HBr(g) → (*Ge)(*GeH)GeBr₂ + *GeH₂. Each earlier step gave the lowest such product that a search found, whatever its barrier.", "molecules": ["Br, bromine atom"], "series": [{"series": "A radical breaks one of a surface atom's bonds (the etchant: Br; the surface: Ge(110), with one H on each top Ge atom; the site: 1; the atom's end groups: Br₂; the atom's bonds to the solid: 2; the atom that the radical attacks: the reacting one; the earlier steps: 1 × HBr; the kind of bond: one to the solid)", "what_changes": "the bond", "here": "to *Ge (a back bond)"}, {"series": "A radical breaks one of a surface atom's bonds (the etchant: Br; the atom's end groups: Br₂; the atom's bonds to the solid: 2; the atom that the radical attacks: the reacting one; the earlier steps: 1 × HBr; the kind of bond: one to the solid)", "what_changes": "the surface and its site, and where an atom has unlike bonds the one that breaks", "here": "Ge(110), with one H on each top Ge atom; site 1; (*Ge)(*GeH)GeBr₂; bond to *Ge (a back bond)"}, {"series": "A radical breaks one of a surface atom's bonds (the etchant: Br; the surface: Ge(110), with one H on each top Ge atom; the site: 1; the atom's end groups at first: Br; the atom that the radical attacks: the reacting one; the kind of bond: one to the solid; the earlier steps' gas: HBr)", "what_changes": "the number of earlier steps on that atom, and where an atom has unlike bonds the one that breaks", "here": "1, (*Ge)(*GeH)GeBr₂, bond to *Ge (a back bond)"}, {"series": "A radical breaks one of a surface atom's bonds (the etchant: X; the surface: Ge(110), with one H on each top Ge atom; the site: 1; the bond: to *Ge (a back bond); the atom's end groups: X₂; the atom's bonds to the solid: 2; the atom that the radical attacks: the reacting one; the earlier steps: 1 × HX)", "what_changes": "the halogen X", "here": "Br"}], "method": {"slab": "The slab was cut from the bulk crystal, with 5 atomic layers and an H-capped back. The lowest layer and its H are held. For this record DFT relaxed all but the 24 held atoms of the slab's 86 (Ge₆₀H₂₄Br₂), in a periodic cell of 12.00 by 11.31 Å at 90° (1.36 nm²) that is 27.5 Å high.", "dft": "Plane-wave PAW DFT, with a cutoff of 510 eV (around which the plane waves fade out), a 2×2 mesh of k-points shifted from Γ by 0.5 and 0.5 of a step, Gaussian smearing of 0.01 eV and a dipole correction. Each gas is one molecule in a box, at the same cutoff. Structures were converged on r²SCAN+rVV10's own forces, to 0.03 eV/Å unless a doubt says otherwise, by our optimiser, in which a learned potential only chooses the next point. Each energy is then a single point with a search for lower electronic states, magnetic ones included. The values in HSE06-D3(BJ), rev-vdW-DF2 and RPBE are such single points on r²SCAN+rVV10's structures, and not those methods' own minima or saddles. RPBE has no dispersion term, so can put a state that dispersion binds, as it does a large adsorbed molecule, far too high.", "search": "Paths were searched with the potential PET-MAD (PET-MAD-S 1.6, learned from r²SCAN without spin), with D3(BJ) added. From 1 choice of reacting atoms it relaxed 80 poses with the bonds half made, tried to climb from 1 of them to saddles, and drove the bonds from 26 other starts, and found 0 paths. The lowest paths, if any, were then tried in DFT. A lower path, or another reaction altogether, may exist. Any barrier between the gas and the path's start wasn't searched for in DFT. Beside those counts, a second search from 21 new starts, with another learned potential, offered DFT no further path. Paths that begin after some other reaction were refused. The lowest product was also sought by a second search, from new starts. Products with no other broken bond were also sought from every side of the bond. The searches for paths gave DFT none of this step. In a further try DFT led the etchant to the bond along 5 open lines, which PET-MAD had helped to choose. On a line, one of the etchant's atoms was held near points 0.2 Å apart while the rest relaxed roughly, and was then let go. Saddles were sought freely from the humps of any line that ended as asked. Of 5 starts, 4 gave the step's new bonds with no other change, and 1 took the etchant to another atom or bond. On 1 line of the former, the saddle that was found led elsewhere. The path that is given came from that try.", "clusters": "A value “on a cluster” is the slab's in HSE06-D3(BJ), plus the named method's less HSE06-D3(BJ)'s on H12Br3Ge6, which is cut from each structure around the reacting atoms, with H on its 11 cut bonds. A gas is its own cluster. Those runs are the DFT code's, all-electron and scalar-relativistic, with the functionals in x2c-TZVPPall with added diffuse functions, and with no counterpoise correction. Whatever the cluster leaves out, such as most of a molecule's binding by dispersion, stays the hybrid's. As a test of the cut, the change from r²SCAN+rVV10 to HSE06-D3(BJ) in the reaction energy differs by 0.02 eV between cluster and slab, or 1% of that value.", "zero_point_terms": "They are harmonic, from the vibrations of 10 atoms at and around the reacting bonds, with all the others held.", "warnings": "The optimiser's points go through the program's interface for dynamics, which can warn of a trajectory's energy whenever the search jumps to an unrelated structure. A real change of electronic state at a given structure shows against its single point, and is then listed as a doubt."}, "known_errors": ["For five abstractions of H from silanes and germane by H or Br atoms in the gas, whose measured activation energies are 0.03 to 0.22 eV, r²SCAN+rVV10 and HSE06-D3(BJ) gave no barrier, and CCSD(T) on r²SCAN+rVV10's paths was 67% too low, so all missed our mark. The highest step of one atom's removal didn't predict the measured activation energies of eight whole etches of Si and SiO₂, and missed our mark. Three of those, all by halogens or their atoms, had a stage for which no path to a stable product was found, and the other five were off by 0.8 eV on average (about 80%).", "In a random 44 steps with a whole barrier, a harder search from another seed moved that by a mean 0.04 eV (3%), and lowered no highest saddle by over 0.05 eV, but in two it found only a barrier 0.3 or 0.5 eV (5 or 48%) higher. Of eight with a partial or stray path, it lowered one by 1.05 eV (75% of those barriers' mean). Of 11 with no barrier, it gave a saddle in one. ", "Energies are electronic ones, extrapolated to no smearing, with no zero-point, thermal or entropy terms and no spin–orbit coupling. They hold for this slab and coverage, and the slab's size wasn't varied for this case.", "A surface that earlier steps prepared may not be in its lowest form. ", "An earlier step can leave the site far uphill, by up to 4 eV on diamond and SiC and about 1 eV on H-ended (110) faces of Si and Ge. The next step can relieve that strain, which may then be half or more of its reaction energy."], "doubts": ["Semilocal DFT spreads an unpaired electron too widely, which usually lowers a radical's barriers, and can remove them.", "Spin–orbit coupling is left out. It lowers a free halogen atom more than a bound one, so energies from the gas are too low, slightly for Cl and most for I."], "reacting_bonds": {"mechanism_searched": "The radical binds to the reacting Ge atom, and the bond parts. An attack on the bond's other atom is another step.", "site_and_mechanism": "directly", "bonds_to_form": ["Ge49–Br87"], "bonds_to_break": ["Ge49–Ge45"]}, "outcome": "No barrier was found along this path. DFT followed it to the reacted state. It starts 0.37 eV below the reactants apart, with the gas's nearest atom 3.7 Å from one of the surface's. The etchant was led in along one line, and was let go 2.7 Å from the atom at which it was aimed. From any point to a later one the energy rose by no more than 0.01 eV. A free etchant may well be drawn to another atom first.", "values": [{"quantity": "barrier from the path's start to its end", "definition": "No saddle was found, in r²SCAN+rVV10. The other methods didn't test that.", "eV": {"r²SCAN+rVV10": 0.0}}, {"quantity": "reaction energy", "definition": "The energy of the path's end less that of the reactants apart. It's negative where the step releases energy. The product is the minimum in which this path ends, and may not be the lowest.", "eV": {"r²SCAN+rVV10": -2.41, "HSE06-D3(BJ)": -2.28, "rev-vdW-DF2": -2.39, "RPBE": -2.4, "ωB97M-V on a cluster": -2.24}, "agreement": "The slab's 3 methods with dispersion agree on the sign, and span 0.13 eV, or 5% of r²SCAN+rVV10's value. RPBE, without dispersion, has the same sign as r²SCAN+rVV10.", "zero_point_term_to_add_eV": {"r²SCAN+rVV10": 0.02}}], "notes": ["A separate search over sites and conformers found no product of this equation alone that lies more than 0.05 eV below this path's."], "states": {"about": "All of these are r²SCAN+rVV10's, unless a key names another method. An atom's number is its place in the cell, and a bonded neighbour is any atom within about 1.3 times the sum of the covalent radii, which at a saddle can be a mere contact. Energies count from the surface before the step, with any arriving gas far away. Stiff vibrations are the harmonic ones above 1300 cm⁻¹, of the atoms around the reacting bonds alone. Bader's charges are left out where their basins were doubtful, and on a slab with covalent bonds between like atoms, where their signs can mislead. Löwdin's are on another scale, and are too positive by the electrons that their orbitals miss, as their mean shows. Atoms' moments are Hirshfeld's. A slab's gap and edges are those of the whole thin slab at its k-points, surface states and underside included, so they aren't the material's own. Those points omit Γ, so they can overstate even the slab's gap, and serve only to compare states. The dipole is the whole cell's, and is positive where its positive end is on top.", "in_order": [{"state": "the surface before the step", "is": "a minimum", "lengths_Å": {"Ge49–Ge45": 2.59}, "stiff_vibrations_per_cm": [2057], "bonded_neighbours_Å": {"Ge45": "Ge37 2.45, Ge39 2.46, Ge28 2.54, Ge49 2.59", "Ge49": "Br85 2.38, Br84 2.41, Ge55 2.48, Ge45 2.59"}, "loewdin_charges_e": {"Ge45": 0.01, "Ge49": 0.39, "mean of all atoms": 0.03}, "gap_eV": {"r²SCAN+rVV10": 1.48, "HSE06-D3(BJ)": 1.88}, "band_edges_from_the_vacuum_eV": {"r²SCAN+rVV10": {"highest_filled": -5.38, "lowest_empty": -3.9}, "HSE06-D3(BJ)": {"highest_filled": -5.56, "lowest_empty": -3.68}}, "dipole_e_Å": -0.34}, {"state": "the arriving gas", "is": "an atom of Br", "bonded_neighbours_Å": {"Br87": "none"}, "loewdin_charges_e": {"Br87": 0.01, "mean of all atoms": 0.01}, "moments_muB": {"molecule": 1.0, "Br87": 1.0}}, {"state": "the path's start", "is": "no minimum, but the outer end of the line along which the etchant was led", "energy_eV": -0.37, "lengths_Å": {"Ge49–Br87": 4.9, "Ge49–Ge45": 2.58}}, {"state": "the path's end", "is": "a minimum", "energy_eV": -2.41, "lengths_Å": {"Ge49–Br87": 2.32, "Ge49–Ge45": 4.85}, "stiff_vibrations_per_cm": [2036], "bonded_neighbours_Å": {"Ge45": "Ge28 2.44, Ge37 2.44, Ge39 2.44", "Ge49": "Br87 2.32, Br84 2.33, Br85 2.33, Ge55 2.46", "Br87": "Ge49 2.32"}, "loewdin_charges_e": {"Ge45": 0.01, "Ge49": 0.59, "Br87": -0.17, "mean of all atoms": 0.03}, "moments_muB": {"cell": 1.0, "Ge45": 0.49}, "gap_eV": {"r²SCAN+rVV10": 0.81, "HSE06-D3(BJ)": 1.15}, "dipole_e_Å": -0.45}]}, "structures": {"about": "Positions in Å of the reacting groups and the atoms that hold them, with the vacuum along +z. The minima and saddles are r²SCAN+rVV10's. The slab is periodic in its plane, so two bonded atoms may be printed a cell apart.", "the path's start": "Ge28 5.99 1.39 11.37; Ge37 3.94 -1.51 13.30; Ge39 8.00 -1.45 13.30; Ge45 5.94 -0.11 13.41; Ge49 5.49 1.00 15.69; Ge55 3.89 2.85 15.33; Br84 4.07 -0.05 17.32; Br85 7.20 1.01 17.34; Br87 5.98 3.91 19.61", "the path's end": "Ge28 6.01 1.40 11.24; Ge37 4.00 -1.41 13.24; Ge39 7.97 -1.42 13.23; Ge45 5.99 0.01 13.25; Ge49 4.82 2.28 17.37; Ge55 3.59 3.07 15.38; Br84 3.09 1.91 18.88; Br85 5.95 0.24 17.24; Br87 6.20 3.76 18.50"}, "run_times": ["r²SCAN+rVV10 relaxation, with the learned potential PET-MAD choosing the steps, 11 runs (84 to 87 atoms): 133 to 1,266 s each on 16 vCPUs (AMD EPYC, Intel Xeon, Intel Xeon 6975P-C).", "r²SCAN+rVV10 single point, with a search for lower electronic states, 13 runs (84 to 87 atoms): 127 to 1,138 s each on 16 vCPUs (AMD EPYC, AMD EPYC 9755, Intel Xeon, Intel Xeon 6975P-C).", "search for the lowest product with the learned potential PET-MAD and D3(BJ), 3 runs (86 to 87 atoms): 140 to 212 s each on 16 vCPUs (AMD EPYC, Intel Xeon).", "r²SCAN+rVV10 relaxation of a molecule in the DFT code, with the learned potential PET-MAD choosing the steps, 2 runs (1 to 2 atoms): 11 to 67 s each on 8 vCPUs (AMD EPYC).", "r²SCAN+rVV10 single point of a molecule in the DFT code, with a search for lower electronic states, 2 runs (1 to 2 atoms): 13 to 63 s each on 8 vCPUs (AMD EPYC).", "relaxations with the learned potential PET-MAD and D3(BJ) (86 atoms): 181 s on 8 vCPUs (AMD EPYC).", "search for the step's paths with the learned potential PET-MAD and D3(BJ), 2 runs (87 atoms): 727 to 4,586 s each on 16 vCPUs (AMD EPYC, Intel Xeon).", "starts for a second search with the learned potential PET-MAD and D3(BJ), 2 runs (87 atoms): 115 to 167 s each on 8 vCPUs (AMD EPYC, Intel Xeon).", "searches for saddles and their ends with a learned potential, and not DFT, 2 runs (87 atoms): 135 to 190 s each on one shared H100.", "rev-vdW-DF2 single point of a molecule in the DFT code, with a search for lower electronic states (1 atoms): 55 s on 8 vCPUs (AMD EPYC).", "RPBE single point of a molecule in the DFT code, with a search for lower electronic states (1 atoms): 26 s on 8 vCPUs (AMD EPYC).", "HSE06-D3(BJ) single point of a molecule in the DFT code, with a search for lower electronic states (1 atoms): 24 s on 8 vCPUs (AMD EPYC).", "rev-vdW-DF2 single point, with a search for lower electronic states, 5 runs (86 to 87 atoms): 94 to 224 s each on 16 vCPUs (AMD EPYC, AMD EPYC 9755, Intel Xeon, Intel Xeon 6975P-C).", "RPBE single point, with a search for lower electronic states, 5 runs (86 to 87 atoms): 72 to 298 s each on 16 vCPUs (AMD EPYC, AMD EPYC 9755, Intel Xeon, Intel Xeon Platinum 8375C).", "HSE06-D3(BJ) single point, with a search for lower electronic states, 5 runs (86 to 87 atoms): 21 to 28 s each on one H100.", "r²SCAN+rVV10 force constants by finite differences in the DFT code, 6 runs (86 to 87 atoms): 659 to 3,068 s each on 16 vCPUs (AMD EPYC, AMD EPYC 9755, Intel Xeon).", "r²SCAN+rVV10 force constants by finite differences in the DFT code (1 atoms): 67 s on 8 vCPUs (AMD EPYC).", "search for open lines to the bond with the learned potential PET-MAD and D3(BJ) (87 atoms): 577 s on 16 vCPUs (Intel Xeon).", "r²SCAN+rVV10 search for a direct attack in the DFT code, with the learned potential PET-MAD choosing the steps, 5 runs (87 atoms): 2,838 to 13,136 s each on 16 vCPUs (Intel Xeon).", "first guesses at the step's saddles with the learned potential PET-MAD and D3(BJ) (87 atoms): 93 s on 16 vCPUs (Intel Xeon).", "relaxations with a learned potential, and not DFT (87 atoms): 24 s on one shared H100.", "checks of the proposed structures with the learned potential PET-MAD and D3(BJ) (87 atoms): 17 s on 8 vCPUs (Intel Xeon).", "search for an intact product with the learned potential PET-MAD and D3(BJ) (87 atoms): 278 s on 16 vCPUs (AMD EPYC).", "single points of a molecule or a capped cluster in HSE06-D3(BJ), ωB97M-V, r²SCAN+rVV10, in a triple-zeta basis, in the DFT code, 3 runs (1 to 21 atoms): 3 to 90 s each on 8 vCPUs (AMD EPYC, AMD EPYC 9755, Intel Xeon 6975P-C)."]}